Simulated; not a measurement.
{"formula": "Sr2GaBiSb", "space_group": "Pmmn", "property": "band gap", "method": {"name": "HSE06, without phonons or spin–orbit coupling, but for the values that name the coupling", "program": "dft", "known_error": "In our tests HSE06 closed several narrow gaps, of up to 0.3 eV, and an optical one of 0.75 eV. A zero can also be false where the real crystal has a lower symmetry."}, "values": {"band_gap_eV": 0.0, "band_gap_with_spin_orbit_eV": 0.0}, "structure": {"origin_choice": 2, "cell": {"a": 4.988, "b": 8.501, "c": 7.897}, "sites": [["Sr", "4e", 0.25, 0.5068, 0.2302], ["Ga", "2a", 0.25, 0.25, 0.5702], ["Bi", "2b", 0.25, 0.75, 0.5893], ["Sb", "2a", 0.25, 0.25, 0.9036]], "relaxed_in": "r²SCAN+rVV10", "starting_structure": "a calculated one from the Alexandria database"}, "ground_state": {"method": "r²SCAN+rVV10", "program": "dft", "energy_above_hull_meV_per_atom": 79, "band_gap_eV": 0.0, "band_gap_with_spin_orbit_eV": 0.0, "magnetic_order": "none"}, "notes_on_the_results": {"notes": ["When HSE06 is made self-consistent with spin–orbit coupling, there is still no gap.", "The remaining notes are on the crystal's structure and ground state.", "The crystal's relaxation began in space group P2_1/m with 10 atoms in the primitive cell, and ended within 0.03 Å of the higher symmetry of space group Pmmn."]}, "run_times": {"this_property": ["HSE06 single point with band energies (10 atoms, 54 k-points, bands at 11 k-points): 32 s on 16 vCPUs (AMD EPYC).", "r²SCAN+SOC single point with band energies (10 atoms, 90 k-points, with a search for the band edges over many further k-points): 28 s on 16 vCPUs (AMD EPYC).", "HSE06+SOC single point with band energies (10 atoms, 54 k-points, bands at 3 k-points): 2.8 min on 32 vCPUs (AMD EPYC).", "r²SCAN single point (10 atoms, 32 k-points): 9 s on 4 vCPUs (AMD EPYC).", "r²SCAN single point (10 atoms, 280 k-points): 19 s on 16 vCPUs (AMD EPYC).", "r²SCAN single point with band energies (10 atoms, 144 k-points, bands at 210 k-points): 12 s on 16 vCPUs (AMD EPYC).", "Together these used 1.9 vCPU-hours."]}}